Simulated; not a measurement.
{"formula": "Ti3CrIr12", "space_group": "P4/mmm", "property": "relaxed structure and formation energy", "method": {"name": "r²SCAN", "program": "dft", "known_error": "On magnetic metals in our tests, it missed measured formation enthalpies by 0.08 eV per atom and volumes by 2% on average. Its competing phases and elements may have used any of our builds. Put on one zero, their energies agreed within 0.13 meV per atom in nine of ten, but about one magnetic run in fifty ended in another state."}, "notes": ["A learned potential took the relaxation's first steps, and DFT finished it. No distortion of lower symmetry was looked for, except any that an order of spins or orbitals brings, so the crystal may be unstable against one.", "The values with spin–orbit coupling rest on a further run, with no atom moved and the spins started along c. All the others leave it out.", "The hull is built from a list of measured and predicted phases of these elements, in the same method. Most of those were relaxed by a learned potential and then loosely by DFT, which in a few left the potential's cell as it was.", "In our tests the cohesive energies of 22 transition metals missed by 0.4 eV per atom on average, and a compound carries its elements' errors in proportion.", "The states at the Fermi level are averaged over about 0.1 eV.", "A label such as Ti1 counts that element's sites, in the structure's order.", "The formation energy is relative to ω-Ti (lower in r²SCAN than its usual form), antiferromagnetic bcc Cr and fcc Ir.", "Our list of phases has no other structure of this formula, so none was compared.", "r²SCAN puts the magnetic metals Cr, Fe and Co too low in energy beside many of their compounds, so one that has been made can seem unstable, most of all where that element is among its competing phases. In our tests, the formation energies of CoSb, Co₂P, Zr₂Co, HfCo₂, FeGe, FeSi and Cr₃Si lay about 0.1 to 0.2 eV per atom above measured ones, but those of Pt's alloys with Cr or Fe (CrPt₃, FePt, FePt₃ and Fe₃Pt) lay about as far below.", "r²SCAN can give a metal moments that are too large, or that the real one lacks, and can choose the wrong order."], "caution": "Some of these results are doubtful; see the notes after them.", "structure": {"cell": {"a": 3.837, "c": 15.371}, "sites": [["Ti", "1a", 0, 0, 0], ["Ti", "2g", 0, 0, 0.2491], ["Cr", "1b", 0, 0, 0.5], ["Ir", "1c", 0.5, 0.5, 0], ["Ir", "1d", 0.5, 0.5, 0.5], ["Ir", "2h", 0.5, 0.5, 0.252], ["Ir", "4i", 0, 0.5, 0.1261], ["Ir", "4i", 0, 0.5, 0.3785]], "relaxed_in": "r²SCAN", "before_relaxation": {"source": "a calculated one from the Alexandria database", "space_group": "P4/mmm", "cell": {"a": 3.859, "c": 15.477}, "sites": [["Ti", "1a", 0, 0, 0], ["Ti", "2g", 0, 0, 0.2488], ["Cr", "1b", 0, 0, 0.5], ["Ir", "1c", 0.5, 0.5, 0], ["Ir", "1d", 0.5, 0.5, 0.5], ["Ir", "2h", 0.5, 0.5, 0.2523], ["Ir", "4i", 0, 0.5, 0.1263], ["Ir", "4i", 0, 0.5, 0.3794]]}}, "values": {"formation_energy_eV_per_atom": -0.644, "energy_above_hull_meV_per_atom": 5, "cohesive_energy_eV_per_atom": 7.08, "band_gap_eV": 0.0, "states_at_fermi_level_per_eV_per_atom": 0.61, "unenhanced_sommerfeld_coefficient_mJ_per_K2_per_mol_of_atoms": 1.43, "density_g_per_cm3": 18.36, "volume_Å3_per_atom": 14.14, "magnetic_order": "antiferromagnetic", "kind_of_order_is_decided_in_this_method": false, "net_moment_μB_per_formula_unit": 0.0, "formation_energy_with_spin_orbit_eV_per_atom": -0.643, "band_gap_with_spin_orbit_eV": 0.0, "states_at_fermi_level_with_spin_orbit_per_eV_per_atom": 0.63, "dimensions_of_bonding": 3, "is_polar": false, "nearest_neighbours_Å": {"Cr–Ir": 2.68, "Ir–Ir": 2.68, "Ti–Ir": 2.69}, "neighbours": {"Ti1 and Ti2": "12 Ir at 2.69 to 2.76 Å [cuboctahedron]", "Cr": "12 Ir (8 at 2.68 and 4 at 2.71 Å) [cuboctahedron]", "Ir1, Ir3 and Ir4": "4 Ti at 2.69 to 2.73 Å and 8 Ir at 2.71 to 2.73 Å [cuboctahedron]", "Ir2": "8 Ir at 2.68 Å and 4 Cr at 2.71 Å [cuboctahedron]", "Ir5": "2 Cr at 2.68 Å, 8 Ir (2 at 2.68, 4 at 2.71 and 2 at 2.73 Å) and 2 Ti at 2.76 Å [cuboctahedron]"}, "shortest_distances_of_other_pairs_Å": {"Ti–Ti": 3.83, "Cr–Cr": 3.84, "Ti–Cr": 3.86}, "lowest_mixture_of_other_formulas": [{"formula": "TiIr3", "space_group": "Pm-3m", "share_of_atoms": 0.75, "formation_energy_eV_per_atom": -0.782, "structure_is_from": "the Materials Project"}, {"formula": "CrIr3", "space_group": "Pm-3m", "share_of_atoms": 0.25, "formation_energy_eV_per_atom": -0.249, "structure_is_from": "the Materials Project"}], "energy_above_that_mixture_meV_per_atom": 5}, "notes_on_the_results": {"notes": ["The magnetic order is undecided, since the lowest states are too close to rank with confidence."]}, "run_times": {"relaxation_and_ground_state": ["The learned potential PET-OMat, first guess at the structure, which DFT may not use (16 atoms): 10 s on 4 vCPUs (Intel Xeon).", "r²SCAN single point, 4 runs (16 atoms): from 16 s (243 k-points, light settings) to 37 s (200 k-points, spin-polarised, light settings) on 4 vCPUs, summing to 1.7 min.", "r²SCAN single point, 14 runs (spin-polarised): from 8 s (16 atoms, 256 k-points, light settings) to 2.7 min (64 atoms, 64 k-points, light settings) on 16 vCPUs, summing to 8.6 min.", "r²SCAN relaxation, 4 runs (spin-polarised): from 38 s (16 atoms, 196 k-points, 4 steps) to 2.4 min (32 atoms, 576 k-points, 3 steps) on 16 vCPUs, summing to 5.4 min.", "r²SCAN single point (16 atoms, 144 k-points, spin-polarised, light settings): 92 s on 4 vCPUs (Intel Xeon).", "r²SCAN single point with band energies (32 atoms, 576 k-points, bands at 77 k-points, spin-polarised): 2.8 min on 16 vCPUs (Intel Xeon).", "r²SCAN single point with density of states (32 atoms, 64 k-points, 512-point k-mesh for the density of states, spin-polarised): 52 s on 16 vCPUs (AMD EPYC).", "r²SCAN+SOC single point with density of states (32 atoms, 64 k-points, 512-point k-mesh for the density of states): 4.2 min on 16 vCPUs (AMD EPYC).", "Together these used 6.0 vCPU-hours."]}}